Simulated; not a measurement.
{"formula": "Sr2CaAg4Zn3", "space_group": "P-4m2", "property": "relaxed structure and formation energy", "method": {"name": "r²SCAN", "program": "dft", "known_error": "On alloys and other crystals with few anions or none in our tests, it missed measured formation enthalpies by 0.05 eV per atom and volumes by 1.5% on average. Its competing phases and elements may have used any of our builds. Put on one zero, their energies agreed within 0.13 meV per atom in nine of ten, but about one magnetic run in fifty ended in another state."}, "notes": ["A learned potential took the relaxation's first steps, and DFT finished it. No distortion of lower symmetry was looked for, except any that an order of spins or orbitals brings, so the crystal may be unstable against one.", "The hull is built from a list of measured and predicted phases of these elements, in the same method. Most of those were relaxed by a learned potential and then loosely by DFT, which in a few left the potential's cell as it was.", "In our tests the cohesive energies of 22 transition metals missed by 0.4 eV per atom on average, and a compound carries its elements' errors in proportion.", "The states at the Fermi level are averaged over about 0.1 eV.", "A label such as Ag1 counts that element's sites, in the structure's order.", "The formation energy is relative to fcc Sr (ferromagnetic in r²SCAN, unlike the real metal; the moments lower that metal by about 8 meV per Sr atom), fcc Ca, fcc Ag and hcp Zn.", "Our list of phases has no other structure of this formula, so none was compared."], "structure": {"cell": {"a": 4.46, "c": 11.952}, "sites": [["Sr", "2g", 0, 0.5, 0.276], ["Ca", "1a", 0, 0, 0], ["Ag", "1c", 0.5, 0.5, 0.5], ["Ag", "1d", 0, 0, 0.5], ["Ag", "2g", 0, 0.5, 0.8376], ["Zn", "1b", 0.5, 0.5, 0], ["Zn", "2g", 0, 0.5, 0.6191]], "relaxed_in": "r²SCAN", "before_relaxation": {"source": "a calculated one from the Alexandria database", "space_group": "P-4m2", "cell": {"a": 4.442, "c": 12.421}, "sites": [["Sr", "2g", 0, 0.5, 0.2768], ["Ca", "1a", 0, 0, 0], ["Ag", "1c", 0.5, 0.5, 0.5], ["Ag", "1d", 0, 0, 0.5], ["Ag", "2g", 0, 0.5, 0.8368], ["Zn", "1b", 0.5, 0.5, 0], ["Zn", "2g", 0, 0.5, 0.623]]}}, "values": {"formation_energy_eV_per_atom": -0.211, "energy_above_hull_meV_per_atom": 77, "cohesive_energy_eV_per_atom": 2.37, "band_gap_eV": 0.0, "states_at_fermi_level_per_eV_per_atom": 0.52, "unenhanced_sommerfeld_coefficient_mJ_per_K2_per_mol_of_atoms": 1.23, "density_g_per_cm3": 5.89, "volume_Å3_per_atom": 23.77, "magnetic_order": "none", "dimensions_of_bonding": 3, "is_polar": false, "nearest_neighbours_Å": {"Ag–Zn": 2.61, "Ca–Ag": 2.96, "Sr–Zn": 3.39}, "neighbours": {"Sr": "7 Zn (4 at 3.39, 2 at 3.98 and 1 at 4.10 Å), 8 Ag (4 at 3.43 and 4 at 3.48 Å) and 2 Ca at 3.98 Å", "Ca": "4 Ag at 2.96 Å, 4 Zn at 3.15 Å and 4 Sr at 3.98 Å", "Ag1 and Ag2": "4 Zn at 2.65 Å, 4 Ag at 3.15 Å and 4 Sr at 3.48 Å [distorted cuboctahedron]", "Ag3": "3 Zn (1 at 2.61 and 2 at 2.96 Å), 2 Ca at 2.96 Å and 4 Sr at 3.43 Å", "Zn1": "4 Ag at 2.96 Å, 4 Ca at 3.15 Å and 4 Sr at 3.98 Å", "Zn2": "5 Ag (1 at 2.61 and 4 at 2.65 Å) and 4 Sr at 3.39 Å"}, "lowest_mixture_of_other_formulas": [{"formula": "SrAg2", "space_group": "Imma", "share_of_atoms": 0.6, "formation_energy_eV_per_atom": -0.287, "structure_is_from": "the Materials Project"}, {"formula": "CaZn2", "space_group": "Imma", "share_of_atoms": 0.2, "formation_energy_eV_per_atom": -0.318, "structure_is_from": "the Materials Project"}, {"formula": "CaZn5", "space_group": "P6/mmm", "share_of_atoms": 0.2, "formation_energy_eV_per_atom": -0.263, "structure_is_from": "the Materials Project"}], "energy_above_that_mixture_meV_per_atom": 77}, "notes_on_the_results": {"notes": ["No lower state came from starting with parallel spins."]}, "run_times": {"relaxation_and_ground_state": ["The learned potential PET-MAD, first guess at the structure, which DFT may not use (10 atoms): 21 s on 4 vCPUs (AMD EPYC).", "r²SCAN single point, 5 runs (10 atoms): from 12 s (128 k-points, light settings) to 29 s (384 k-points) on 4 vCPUs (AMD EPYC), summing to 1.7 min.", "r²SCAN relaxation (10 atoms, 192 k-points, 6 steps): 14 s on 16 vCPUs (AMD EPYC).", "r²SCAN single point with band energies (10 atoms, 196 k-points, bands at 111 k-points): 17 s on 16 vCPUs (AMD EPYC).", "Together these used 16 vCPU-minutes."]}}